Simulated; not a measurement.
{"formula": "Tl(NH3)2F", "space_group": "C2/c", "property": "refractive index and optical absorption", "method": {"name": "r²SCAN+rVV10 by independent particles, moved to HSE06's gap, without excitons, local fields, phonons or spin–orbit coupling", "program": "dft", "known_error": "In our tests on 54 crystals with direct gaps over 1.2 eV, it missed the refractive index measured below the gap by 3% on average, while Abbe numbers were about a quarter too high, and absorption near the edge was often only half the measured."}, "notes": ["Local fields would lower the index and the absorption most for light polarised perpendicular to its chains. If p, d or f levels of Tl form a band edge, spin–orbit coupling mixes them, which can brighten a weak or forbidden transition, though not one that parity forbids, and can shrink the spread between polarisations.", "The onsets rest on HSE06's gap, which is too narrow in such halides, and leave out excitons, which lower a real edge and so take back part of that error. In our tests on five, that gap lay from 1.5 eV under the measured edge of absorption to 0.3 above it.", "In our tests on five halides of Tl or Pb, HSE06's gap with the coupling was 0.4 to 1.0 eV narrower than the measured one.", "Coordinates of k are in the reciprocal axes of the conventional cell.", "The remaining notes are on the crystal's structure and ground state.", "Without spin–orbit coupling, the gap in r²SCAN+rVV10 of a halide of Tl or Pb is typically about 10% too narrow.", "With spin–orbit coupling a gap in r²SCAN+rVV10 is usually too narrow, so it needn't be nearer the real one than the gap without."], "caution": "Some of these results are doubtful; see the notes after them.", "structure": {"cell": {"a": 8.597, "b": 9.502, "c": 5.174, "beta": 100.18}, "sites": [["Tl", "4e", 0, 0.1583, 0.25], ["N", "8f", 0.1856, 0.3666, 0.1913], ["H", "8f", 0.1327, 0.3607, 0.9986], ["H", "8f", 0.1749, 0.4652, 0.2605], ["H", "8f", 0.1973, 0.1595, 0.7895], ["F", "4e", 0, 0.7514, 0.25]], "relaxed_in": "r²SCAN+rVV10", "starting_structure": "a calculated one from the Alexandria database"}, "values": {"refractive_index_at_long_wavelengths": 1.76, "electronic_permittivity": 3.11, "refractive_index_at_589_nm": 1.81, "refractive_index_at_589_nm_by_polarisation": {"at 40° from c": 1.75, "at 29° from a": 1.82, "along b": 1.85}, "birefringence_at_long_wavelengths": 0.093, "birefringence_at_589_nm": 0.109, "abbe_number": 23, "onset_of_direct_absorption_at_1_per_μm_eV": 4.36, "onset_above_band_gap_eV": 0.22, "onset_of_direct_absorption_at_10_per_μm_eV": 4.84, "direct_absorption_at_589_nm_per_μm": 0, "efficiency_of_an_ideal_solar_cell_0.5_μm_thick_by_direct_absorption_percent": 0.0}, "ground_state": {"method": "r²SCAN+rVV10", "program": "dft", "energy_above_hull_meV_per_atom": 33, "magnetic_order": "none"}, "notes_on_the_results": {"notes": ["Every transition is moved up by 0.64 eV, which makes the least direct gap 4.16 eV, as in HSE06. That is also its band gap, to within 0.02 eV.", "The transition across r²SCAN+rVV10's least direct gap, at the zone-boundary point k = (0, 1, 0), is forbidden or nearly so: its Kane energy 2|p|²/m is under 0.01 eV. The first transition at that point whose mean Kane energy is 1 eV or more lies 0.63 eV higher.", "Some polarisation reaches 1 per μm at 4.27 eV, and at 4.76 eV all of them do, a spread of 0.50 eV. The first polarisation lies along b and the last at 48° from a, 90° apart.", "Up to 11 eV, the mean ε₂, smoothed by 0.1 eV, has peaks of 4.6 at 5.9 eV, 2.9 at 6.9 eV and 2.1 at 9.8 eV.", "Spin–orbit coupling, which is left out, narrows the least direct gap by 0.12 eV, and may move the onsets by as much."]}, "run_times": {"this_property": ["HSE06 single point with band energies (20 atoms, 24 k-points, bands at 3 k-points): 10 s on 16 vCPUs (Intel Xeon).", "r²SCAN+rVV10 single point with independent-particle optics (20 atoms, 96 k-points, 48-point k-mesh for the optics, 87 bands, k·p interpolation between the k-points): 15 s on 16 vCPUs (Intel Xeon).", "r²SCAN+rVV10 single point with independent-particle optics (20 atoms, 96 k-points, 1 k-point for the optics, 32 empty bands): 6 s on 16 vCPUs (Intel Xeon).", "Together these used 8.3 vCPU-minutes."]}}